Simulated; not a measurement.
{"formula": "MnFe5Co6", "space_group": "Immm", "property": "Bader charges", "method": {"name": "r²SCAN, with Bader's analysis of the density", "program": "our DFT code", "known_error": "In our tests on over 100 crystals, our DFT code's and VASP's mean charges of an element differed by 0.01 e in the median, and by about 0.3 e at most, in perchlorates, where our DFT code's match a calculation with all the electrons."}, "notes": ["A Bader charge is not an oxidation state: in a salt it's usually smaller, and in an alloy it also counts how the atoms share the space.", "Our own script averages the atoms' charges, and gives any maximum of the density on a bond between two like atoms of a non-metal or metalloid to those atoms.", "Electrons between the atoms, as in an electride, count as an atom's unless the density has a maximum there.", "The remaining notes are on the crystal's structure and ground state.", "r²SCAN can give a metal moments that are too large, or that the real one lacks, and can choose the wrong order."], "structure": {"cell": {"a": 4.023, "b": 5.69, "c": 12.062}, "sites": [["Mn", "2a", 0, 0, 0], ["Fe", "2d", 0.5, 0, 0.5], ["Fe", "4i", 0, 0, 0.3331], ["Fe", "4j", 0.5, 0, 0.1654], ["Co", "4h", 0, 0.2448, 0.5], ["Co", "8l", 0, 0.2526, 0.1685]], "relaxed_in": "r²SCAN", "starting_structure": "a calculated one from the Alexandria database"}, "values": {"mean_charges_e": {"Mn": 0.46, "Fe": 0.27, "Co": -0.3}, "mean_basin_volumes_Å3": {"Mn": 10.7, "Fe": 11.0, "Co": 12.1}}, "ground_state": {"method": "r²SCAN", "program": "our DFT code", "energy_above_hull_meV_per_atom": 0, "magnetic_order": "ferromagnetic"}, "run_times": {"this_property": ["Our DFT code, r²SCAN single point with Bader charges (12 atoms, 576 k-points, spin-polarised): 44 s on 16 vCPUs (AMD EPYC)."]}}